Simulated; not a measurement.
{"material": "amorphous Al₅₀Hf₅₀ oxide", "family": "amorphous high-κ oxides", "design": {"base": "Al", "second": "Hf", "second_percent": 50, "third": null, "third_percent": 0, "fourth": null, "fourth_percent": 0, "nitrogen": 0}, "nominal_atomic_percent": {"Al": 18.18, "Hf": 18.18, "O": 63.64}, "method": "The learned potential PET-MAD-S 1.6 cooled 6 melts of about 99 atoms (starting temperature 4000 to 4500 K) at 88 to 98 K/ps, with its pressure corrected to DFT's, to 45% of their starting temperature, and then to 300 K in a few ps. r²SCAN+rVV10 then relaxed each glass's atoms and volume at 0 K. Springs kept the hot anions from pairing. So fast a quench leaves more disorder than a real glass has, and the composition may really crystallise or unmix. VASP then calculated the cells in r²SCAN+rVV10 at one k-point, without spin. A cell counts as relaxed if no force is over 0.15 eV/Å. A learned potential proposes how the ions follow a strain or a field, and directions in which it slides are pinned. That can leave one cell's modulus a fifth too high. The moduli are Voigt's averages, an upper bound. Neighbours are counted within 1.32 times the cation's usual distance to its three nearest anions, and their means are over the cations. The mean bond length averages each kind of bond's median. The formation energy is from the elements' crystals and molecules, whose runs had their own cutoff and k-meshes, with no correction. The electrons' responses are plain r²SCAN's. The spectrum is of independent electrons on a finer mesh, with the empty bands raised by HSE06's shift. Tauc's line is fitted where α is 30,000 to 200,000 per cm, and no gap is given where it ends well below the cells' lowest transitions. The index is at 633 nm, from ε∞ in a finite field, with that spectrum's dispersion.", "check_against_measurements": {"summary": "Against measurements on dense films and bulk glasses of oxides and oxynitrides, this method's mean error, and its root-mean-square error in a change, were: density 1% low and 5% (45 cases); Young's modulus 18% low and 21% (29 cases); index 1% high and 3% (34 cases); dielectric constant κ 3% low and 37% (76 cases); Tauc gap 13% low and 23% (31 cases, and 1 with no value). Over amorphous materials of all sorts, they were 1% high and 2% for 50 bond lengths, and 1% high and 13% for 53 coordination numbers. No formation energy or thermal conductivity was compared.", "properties": {"density": {"bar": "met", "least_change_taken_as_resolved": "12%"}, "Young's modulus": {"bar": "missed, with an error in a change of 21% (23% among films), against a bar of 11% and 64% for predicting no change", "least_change_taken_as_resolved": "26%"}, "refractive index": {"bar": "missed, with an error in a change of 4.1% among films, against a bar of 3.5% and 19% for predicting no change", "least_change_taken_as_resolved": "7%"}, "dielectric constant κ": {"bar": "missed, with an error in a change of 37% (45% among films), against a bar of 15% and 90% for predicting no change", "least_change_taken_as_resolved": "57%"}, "Tauc gap": {"bar": "missed, with an error in a change of 23%, against a bar of 9% and 39% for predicting no change", "least_change_taken_as_resolved": "26%"}, "mean bond length": {"bar": "missed, with an error in a change of 2.7% among films, against a bar of 2% and 22% for predicting no change", "least_change_taken_as_resolved": "4%"}, "mean coordination number": {"bar": "missed, with an error in a change of 13% (15% among films), against a bar of 10% and 69% for predicting no change", "least_change_taken_as_resolved": "17%"}}}, "density_g_per_cm3": {"mean": 6.9, "standard_error": 0.069, "cells": 6}, "youngs_modulus_gpa": {"mean": 166.585, "standard_error": 4.836, "cells": 6}, "refractive_index": {"mean": 1.912, "standard_error": 0.008, "cells": 4}, "static_dielectric_constant": {"mean": 13.73, "standard_error": 0.443, "cells": 4}, "tauc_gap_ev": {"mean": 5.721, "standard_error": 0.073, "cells": 4}, "mean_coordination": {"mean": 5.546, "standard_error": 0.042, "cells": 6}, "mean_bond_length_angstrom": {"mean": 1.978, "standard_error": 0.003, "cells": 6}, "formation_energy_ev_per_atom": {"mean": -3.499, "standard_error": 0.005, "cells": 6}, "reuss_lower_bound_on_youngs_modulus_gpa": 157.953, "neighbours": {"Al": {"O": {"number": 4.685, "median_distance_angstrom": 1.812}}, "Hf": {"O": {"number": 6.407, "median_distance_angstrom": 2.1}}, "O": {"Al": {"number": 1.339, "median_distance_angstrom": 1.812}, "Hf": {"number": 1.831, "median_distance_angstrom": 2.1}}}, "spectrum": {"note": "Near and below the gap it includes the defect states that so fast a quench leaves.", "photon_energy_ev": [4.7, 5.2, 5.7, 6.2, 6.7, 7.2, 7.7, 8.2, 8.7], "epsilon_2": [0.0, 0.0, 0.018, 0.234, 0.757, 1.745, 2.877, 3.587, 3.9]}, "notes_on_the_results": {"remarks": ["HSE06's highest filled and lowest empty levels at Γ, which may be a defect's, lie 5.45, 5.65, 5.60, 5.64 eV apart in the cells. It puts the six levels on each side of the gap 1.14 eV further apart, on average, than r²SCAN does.", "Tauc's line is fitted to the cells' mean r²SCAN spectrum of independent electrons, raised by that much, where α is 30,000 to 200,000 cm⁻¹. α first reaches 10,000 cm⁻¹ at 5.95 eV and 100,000 cm⁻¹ at 6.70 eV.", "The cells' own indices are 1.903, 1.931, 1.916, 1.897, and those cells' mean density is 6.818 g/cm³."]}, "run_times": ["melt and quench on the learned potential PET-MAD-S 1.6 (with VASP's single points, to correct its pressure), 6 runs (99 atoms): 3,364 to 6,423 s each on 4 vCPUs (AMD EPYC, Intel Xeon).", "r²SCAN+rVV10 relaxation in VASP, 6 runs (99 atoms): 219 to 414 s each on 16 vCPUs (AMD EPYC, Intel Xeon).", "r²SCAN response to a field in VASP, 4 runs (99 atoms): 849 to 1,411 s each on 16 vCPUs (AMD EPYC, Intel Xeon).", "r²SCAN+rVV10 force constants in VASP, 4 runs (99 atoms): 440 to 709 s each on 16 vCPUs (AMD EPYC, Intel Xeon).", "r²SCAN+rVV10 elastic constants in VASP, 6 runs (99 atoms): 733 to 1,161 s each on 16 vCPUs (AMD EPYC).", "HSE06 levels in VASP, 4 runs (99 atoms): 111 to 274 s each on 16 vCPUs (AMD EPYC, Intel Xeon).", "r²SCAN optical spectrum in VASP, 4 runs (99 atoms): 418 to 711 s each on 16 vCPUs (AMD EPYC, Intel Xeon)."]}